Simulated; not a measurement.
{"formula": "MnV2O4", "space_group": "Fd-3m", "property": "the elastic constants, and the bulk, shear and Young's moduli, in HSE06", "method": {"name": "small strains in HSE06, starting from the crystal as relaxed in HSE06", "program": "dft", "run_in": "HSE06", "in_general": "The crystal is relaxed in HSE06, with D3 dispersion if its ground state is in HSE06+D3 or has layers, chains or molecules, and strained slightly along each independent direction, in its magnetic order. Each cell's atoms are relaxed on a coarse k-mesh, and r²SCAN's change of stress on a fine one corrects for that, except in magnetic, correlated or nearly gapless insulators. The moduli are Hill's means at 0 K. The DFT code relaxes the crystal and each strained cell's atoms, and gives the stresses. Our own scripts combine them and fit the constants."}, "caution": "Some of these results are doubtful; see the notes after them.", "values": {"bulk_modulus_in_HSE06_in_GPa": null, "shear_modulus_in_HSE06_in_GPa": null, "Young's_modulus_in_HSE06_in_GPa": null}, "structure": {"origin_choice": 2, "cell": {"a": 8.509}, "sites": [["Mn", "8a", 0.125, 0.125, 0.125], ["V", "16d", 0.5, 0.5, 0.5], ["O", "32e", 0.263, 0.263, 0.263]], "relaxed_in": "HSE06", "starting_structure": "a measured one from the Crystallography Open Database"}, "notes_on_the_results": {"notes": ["There are no reliable elastic constants in HSE06. A strained cell lies 2.7 meV per atom lower than it would if its stress were linear in the strain, so the stresses give no reliable elastic constants. That can happen where a strain lets an open shell's orbitals or spins settle into another state, or where the crystal is near an instability.", "A linear fit to the stresses all the same gives, in GPa, C₁₁ = 211, C₁₂ = 161, C₄₄ = 72.3 (atoms relaxed under strains of about 1%, averaged over magnetic domains). Hill's mean of those gives a bulk modulus of 177 GPa and a shear modulus of 47.4 GPa. These numbers may be far off, and don't count as results."]}, "run_times": {"this_calculation": ["HSE06 relaxation in a fixed cell for the elastic constants, 5 runs (14 atoms, 4×4×4 k-mesh, spin-polarised): from 48 s (2 steps) to 4.2 min (8 steps) on 16 vCPUs, summing to 12 min."]}}